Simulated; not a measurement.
{"formula": "Hf4CN3", "space_group": "Pm-3m", "property": "electric field gradients and quadrupole couplings", "method": {"name": "r²SCAN", "program": "dft", "known_error": "In our tests on 74 crystals, 83 quadrupole couplings of various elements lay typically 10% from the measured ones, and within 25% four times in five, though small ones can be far off."}, "notes": ["The gradients are for atoms at rest. Vzz is the tensor's principal value of largest size. A coupling is the size of eQVzz/h, for the isotope's tabulated quadrupole moment Q (Stone, IAEA, INDC(NDS)-0833, 2021). A site's number counts its element's sites in the structure's order.", "Spin–orbit coupling is left out, which can move the gradients at and beside Hf. In our tests it moved some heavy elements' by next to nothing, and Bi's in Bi₂Se₃ by over half."], "structure": {"cell": {"a": 4.554}, "sites": [["Hf", "1a", 0, 0, 0], ["Hf", "3c", 0, 0.5, 0.5], ["C", "1b", 0.5, 0.5, 0.5], ["N", "3d", 0.5, 0, 0]], "relaxed_in": "r²SCAN", "starting_structure": "a calculated one from the Alexandria database"}, "values": {"sites": {"Hf1": {"Vzz_1e21_V_per_m2": 0.0}, "Hf2": {"Vzz_1e21_V_per_m2": -21.9, "asymmetry": 0.0, "isotope": "177Hf", "quadrupole_coupling_size_MHz": 1784, "highest_NQR_line_MHz": 382}, "C": {"Vzz_1e21_V_per_m2": 0.0}, "N": {"Vzz_1e21_V_per_m2": 0.3, "asymmetry": 0.0, "Vzz_axis": "along ⟨100⟩ (towards a neighbouring Hf)", "isotope": "14N", "quadrupole_coupling_size_MHz": 0.149, "highest_NQR_line_MHz": 0.112}}}, "ground_state": {"method": "r²SCAN", "program": "dft", "energy_above_hull_meV_per_atom": 13, "magnetic_order": "none"}, "notes_on_the_results": {"notes": ["Among the atoms of N, Vzz lies along 3 different directions.", "By Löwdin's projections, N's p orbital along the axis of Vzz holds 1.42 electrons, and the two across it 1.42 each on average. These counts move charge from anions to cations, so they compare only between sites with like neighbours, and to about 0.03 electron. In our tests an imbalance of under 0.2 electron followed the gradient poorly.", "At Hf2, a coarser mesh of k-points may change the gradient by up to a quarter, or by 0.04 × 10²¹ V/m² where it is small."]}, "run_times": {"this_property": ["r²SCAN single point with electric field gradients, 2 runs (8 atoms): 9 s (2,048 k-points) and 17 s (4,394 k-points) on 4 vCPUs (AMD EPYC).", "r²SCAN single point (8 atoms, 11×11×11 k-mesh): 13 s on 4 vCPUs (AMD EPYC).", "Together these used 2.6 vCPU-minutes."]}}